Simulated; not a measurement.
{"formula": "Ca3SnS4", "space_group": "P4/mmm", "property": "Bader charges", "method": {"name": "r²SCAN, with Bader's analysis of the density", "program": "our DFT code", "known_error": "In our tests on over 100 crystals, our DFT code's and VASP's mean charges of an element differed by 0.01 e in the median, and by about 0.3 e at most, in perchlorates, where our DFT code's match a calculation with all the electrons."}, "notes": ["Sites are numbered by element in the order of the structure's list, and are given only where an element's atoms differ by 0.05 e or more.", "A Bader charge is not an oxidation state: in a salt it's usually smaller, and in an alloy it also counts how the atoms share the space.", "Our own script averages the atoms' charges, and gives any maximum of the density on a bond between two like atoms of a non-metal or metalloid to those atoms.", "The values leave out spin–orbit coupling."], "values": {"mean_charges_e": {"Ca": 1.52, "Sn": 1.05, "S": -1.41}, "charges_of_unlike_sites_e": {"S1": -1.53, "S2": -1.2, "S3": -1.45}, "mean_basin_volumes_Å3": {"Ca": 13.5, "Sn": 21.8, "S": 31.6}}, "structure": {"cell": {"a": 4.05, "c": 11.494}, "sites": [["Ca", "1a", 0, 0, 0], ["Ca", "2h", 0.5, 0.5, 0.2491], ["Sn", "1b", 0, 0, 0.5], ["S", "1c", 0.5, 0.5, 0], ["S", "1d", 0.5, 0.5, 0.5], ["S", "2g", 0, 0, 0.2468]], "relaxed_in": "r²SCAN", "starting_structure": "a calculated one from the Alexandria database"}, "ground_state": {"method": "r²SCAN", "program": "our DFT code", "energy_above_hull_meV_per_atom": 34, "magnetic_order": "none"}, "notes_on_the_results": {"notes": ["The remaining notes are on the crystal's structure and ground state.", "At its size, the gap in r²SCAN is typically 20 to 40% too narrow, by our tests, and can be under half the real one."]}, "run_times": {"this_property": ["Our DFT code, r²SCAN single point with Bader charges (8 atoms, 196 k-points): 6 s on 4 vCPUs (AMD EPYC)."]}}